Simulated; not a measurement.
{"series": "Ions by the loss of CO from MCl2(CO)3, in the gas", "what_changes": "the central atom, M", "about": "These values are gathered from the members' own records, and the series may have further members that aren't given here. A pair of members is compared in the methods that have both. The methods disagree on it if two put it in opposite orders, each by more than any stated margin, and it's otherwise too close to tell if one is within that margin. Signs are counted likewise. A percentage is null where the mean size is within the margin. Agreement between methods doesn't show that they're right.", "quantities": [{"quantity": "the threshold at 0 K of dissociative ionisation, in eV", "methods_and_checks": ["A threshold is the least energy that an electron has to bring for the parts at rest, with no barrier or resonance calculated, and a negative one means that the step gives out energy. Single points in PySCF, in a triple-zeta basis with diffuse functions (quadruple zeta for CCSD(T)), on ωB97X-D3(BJ) structures, with a shared spin–orbit shift and, unless the value is vertical, zero-point energy. A member may never have been made. Each ion has the lowest form that any start reached. Other isomers weren't searched for, and may lie lower. The check that follows covers only the members that are marked as within it. On 16 measured thresholds of dissociative ionisation (of halomethanes, three hydrides and three carbonyls), ωB97M-V is off by a mean of 0.25 eV (2.1%), which passes the limit of 3% that was set beforehand, as do its trends."], "members": [{"member": "e⁻ + MoCl2(CO)3 → MoCl2(CO)2⁺ + CO + 2 e⁻", "note": "The methods disagree on the spin of MoCl2(CO)3: the triplet is lower in ωB97M-V, by up to 0.08 eV. The relaxed MoCl2(CO)3 is taken as the singlet in every method. ωB97M-V lies 0.37 eV outside the other functionals' range for this value, so the main value is unsure. In smaller compounds of transition metals where it did so, CCSD(T) usually lay towards the others.", "ωB97M-V": 9.06, "PBE0-D3(BJ)": 9.47, "r²SCAN-D4": 9.52, "B2GP-PLYP-D3(BJ)": 9.44}, {"member": "e⁻ + FeCl2(CO)3 → FeCl2(CO)2⁺ + CO + 2 e⁻", "note": "The methods disagree on the spin of FeCl2(CO)3: the triplet is lower in r²SCAN-D4, by up to 0.37 eV. The relaxed FeCl2(CO)3 is taken as the quintet in every method. The methods disagree on the spin of FeCl2(CO)3: the singlet is lower in r²SCAN-D4, by up to 0.57 eV. The relaxed FeCl2(CO)3 is taken as the quintet in every method. Its own record has more doubts.", "ωB97M-V": 9.33, "PBE0-D3(BJ)": 9.15, "r²SCAN-D4": 8.93, "B2GP-PLYP-D3(BJ)": 9.2}, {"member": "e⁻ + RuCl2(CO)3 → RuCl2(CO)2⁺ + CO + 2 e⁻", "note": "The methods disagree on the spin of RuCl2(CO)2⁺: the quartet is lower in ωB97M-V, by up to 0.07 eV. The relaxed RuCl2(CO)2⁺ is taken as the doublet in every method.", "ωB97M-V": 10.62, "PBE0-D3(BJ)": 10.75, "r²SCAN-D4": 10.78, "B2GP-PLYP-D3(BJ)": 10.86}], "agreement": {"margin": 0.05, "all methods": {"on_each_member's_sign": {"agree": 3, "disagree": 0}, "on_each_pair's_order": {"agree": 2, "disagree": 1}}, "PBE0-D3(BJ) against ωB97M-V": {"on_each_member's_sign": {"agree": 3, "disagree": 0}, "on_each_pair's_order": {"agree": 2, "disagree": 1}, "mean_difference": 0.12, "mean_absolute_difference_as_percent_of_the_mean_size": 2.5, "mean_absolute_difference_in_changes_between_members_as_percent_of_their_mean_size": 37.8}, "r²SCAN-D4 against ωB97M-V": {"on_each_member's_sign": {"agree": 3, "disagree": 0}, "on_each_pair's_order": {"agree": 2, "disagree": 1}, "mean_difference": 0.0733, "mean_absolute_difference_as_percent_of_the_mean_size": 3.5, "mean_absolute_difference_in_changes_between_members_as_percent_of_their_mean_size": 55.1}, "B2GP-PLYP-D3(BJ) against ωB97M-V": {"on_each_member's_sign": {"agree": 3, "disagree": 0}, "on_each_pair's_order": {"agree": 2, "disagree": 1}, "mean_difference": 0.163, "mean_absolute_difference_as_percent_of_the_mean_size": 2.6, "mean_absolute_difference_in_changes_between_members_as_percent_of_their_mean_size": 32.7}}}, {"quantity": "the threshold at 0 K of dissociative attachment, with the electron on what remains, in eV", "methods_and_checks": ["A threshold is the least energy that an electron has to bring for the parts at rest, with no barrier or resonance calculated, and a negative one means that the step gives out energy. Single points in PySCF, in a triple-zeta basis with diffuse functions (quadruple zeta for CCSD(T)), on ωB97X-D3(BJ) structures, with a shared spin–orbit shift and, unless the value is vertical, zero-point energy. A member may never have been made. Each ion has the lowest form that any start reached. Other isomers weren't searched for, and may lie lower. Thresholds of attachment aren't checked against measurements."], "members": [{"member": "e⁻ + MoCl2(CO)3 → MoCl2(CO)2⁻ + CO", "note": "The methods disagree on the spin of MoCl2(CO)3: the triplet is lower in ωB97M-V, by up to 0.08 eV. The relaxed MoCl2(CO)3 is taken as the singlet in every method.", "ωB97M-V": -1.97, "PBE0-D3(BJ)": -1.8, "r²SCAN-D4": -1.77, "B2GP-PLYP-D3(BJ)": -1.94}, {"member": "e⁻ + FeCl2(CO)3 → FeCl2(CO)2⁻ + CO", "note": "The methods disagree on the spin of FeCl2(CO)3: the triplet is lower in r²SCAN-D4, by up to 0.37 eV. The relaxed FeCl2(CO)3 is taken as the quintet in every method. The methods disagree on the spin of FeCl2(CO)3: the singlet is lower in r²SCAN-D4, by up to 0.57 eV. The relaxed FeCl2(CO)3 is taken as the quintet in every method. Its own record has more doubts.", "ωB97M-V": -2.19, "PBE0-D3(BJ)": -2.43, "r²SCAN-D4": -2.88, "B2GP-PLYP-D3(BJ)": -2.43}, {"member": "e⁻ + RuCl2(CO)3 → RuCl2(CO)2⁻ + CO", "ωB97M-V": -2.01, "PBE0-D3(BJ)": -1.78, "r²SCAN-D4": -1.69, "B2GP-PLYP-D3(BJ)": -1.88}], "agreement": {"margin": 0.05, "all methods": {"on_each_member's_sign": {"agree": 3, "disagree": 0}, "on_each_pair's_order": {"agree": 2, "disagree": 0, "too_close_to_tell": 1}}, "PBE0-D3(BJ) against ωB97M-V": {"on_each_member's_sign": {"agree": 3, "disagree": 0}, "on_each_pair's_order": {"agree": 2, "disagree": 0, "too_close_to_tell": 1}, "mean_difference": 0.0533, "mean_absolute_difference_as_percent_of_the_mean_size": 10.4, "mean_absolute_difference_in_changes_between_members_as_percent_of_their_mean_size": 213.6}, "r²SCAN-D4 against ωB97M-V": {"on_each_member's_sign": {"agree": 3, "disagree": 0}, "on_each_pair's_order": {"agree": 2, "disagree": 0, "too_close_to_tell": 1}, "mean_difference": -0.0567, "mean_absolute_difference_as_percent_of_the_mean_size": 19.6, "mean_absolute_difference_in_changes_between_members_as_percent_of_their_mean_size": 459.1}, "B2GP-PLYP-D3(BJ) against ωB97M-V": {"on_each_member's_sign": {"agree": 3, "disagree": 0}, "on_each_pair's_order": {"agree": 2, "disagree": 0, "too_close_to_tell": 1}, "mean_difference": -0.0267, "mean_absolute_difference_as_percent_of_the_mean_size": 6.5, "mean_absolute_difference_in_changes_between_members_as_percent_of_their_mean_size": 168.2}}}]}